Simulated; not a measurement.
{"formula": "NiSe", "space_group": "P-3m1", "property": "band gap", "method": {"name": "HSE06, without phonons or spin–orbit coupling", "program": "dft", "known_error": "In our tests HSE06 closed several narrow gaps, of up to 0.3 eV, and an optical one of 0.75 eV. A zero can also be false where the real crystal has a lower symmetry."}, "notes": ["The calculation keeps the crystal's symmetry, so it could miss a gap that needs orbitals or charges to order, or atoms to pair."], "structure": {"cell": {"a": 3.722, "c": 6.147}, "sites": [["Ni", "2d", "1/3", "2/3", 0.1205], ["Se", "2d", "1/3", "2/3", 0.7444]], "relaxed_in": "r²SCAN+rVV10", "starting_structure": "a calculated one from the Alexandria database"}, "values": {"band_gap_eV": 0.0}, "ground_state": {"method": "r²SCAN+rVV10", "program": "dft", "energy_above_hull_meV_per_atom": 87, "band_gap_eV": 0.0, "magnetic_order": "none"}, "notes_on_the_results": {"notes": ["The remaining notes are on the crystal's structure and ground state.", "The crystal lies 87 meV per atom above another structure of this formula, a measured one (COD 1538817) in space group P6_3/mmc."]}, "run_times": {"this_property": ["HSE06 single point with band energies (4 atoms, 243 k-points, bands at 5 k-points): 18 s on 16 vCPUs (Intel Xeon).", "HSE06 single point (4 atoms, 243 k-points): 17 s on 16 vCPUs (Intel Xeon).", "Together these used 9.3 vCPU-minutes."]}}